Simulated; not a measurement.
{"material": "amorphous Ag₁₇Te₆₀Se₂₃", "family": "selector and phase-change alloys", "design": {"base": "Te", "second": "Ag", "second_percent": 17, "third": "Se", "third_percent": 23, "fourth": null, "fourth_percent": 0}, "nominal_atomic_percent": {"Ag": 17.0, "Se": 23.0, "Te": 60.0}, "method": "One cell of this glass, which learned potentials quenched from the melt and DFT then relaxed. One cell's values scatter about the glass's. The melts were cooled under a load, which was chosen to bring six trial glasses near their measured densities. So fast a quench leaves more disorder than a real glass has, and the composition may really crystallise or unmix. VASP then calculated the cells in r²SCAN+rVV10 at one k-point, without spin. A cell counts as relaxed if no force is over 0.15 eV/Å. A learned potential proposes how the ions follow a strain or a field, and directions in which it slides are pinned. That can leave one cell's modulus a fifth too high. The moduli are Voigt's averages, an upper bound. Neighbours are counted within 0.4 Å of the sum of their covalent radii but not across four-membered rings, and their means are over the atoms. The mean bond length averages each kind of bond's median. The formation energy is from the elements' crystals and molecules, whose runs had their own cutoff and k-meshes, with no correction. The electrons' responses are plain r²SCAN's. The spectrum is of independent electrons on a finer mesh, with the empty bands raised by HSE06's shift. Tauc's line is fitted where α is 100,000 to 400,000 per cm. The index is at 1550 nm, from that spectrum alone. The index leaves out the defects' absorption, below the Tauc gap or under 0.25 eV in r²SCAN. A nearly gapless cell's index can be a fifth from the others'.", "check_against_measurements": {"summary": "Against measurements on chalcogenide films and glasses, this method's mean error, and its root-mean-square error in a change, were: density 3% low and 4% (32 cases, and 1 with no value); Young's modulus 14% low and 20% (32 cases); index 7% high and 11% (18 cases); dielectric constant κ 4% high and 24% (8 cases, and 2 with no value); Tauc gap 22% low and 29% (27 cases). Over amorphous materials of all sorts, they were 1% high and 2% for 50 bond lengths, and 1% high and 13% for 53 coordination numbers. Between like materials the Tauc gap did no better than predicting no change. There were too few cases to judge dielectric constant κ. No formation energy or thermal conductivity was compared.", "properties": {"density": {"bar": "met", "least_change_taken_as_resolved": "10%"}, "Young's modulus": {"bar": "missed, with an error in a change of 20%, against a bar of 13% and 44% for predicting no change", "least_change_taken_as_resolved": "22%"}, "refractive index": {"bar": "missed, with an error in a change of 11%, against a bar of 3.5% and 22% for predicting no change", "least_change_taken_as_resolved": "13%"}, "mean bond length": {"bar": "missed, with an error in a change of 2.7% among films, against a bar of 2% and 22% for predicting no change", "least_change_taken_as_resolved": "4%"}, "mean coordination number": {"bar": "missed, with an error in a change of 13% (15% among films), against a bar of 10% and 69% for predicting no change", "least_change_taken_as_resolved": "17%"}}, "failed": {"Tauc gap, between like materials": "an error in a change of 29%, against a bar of 9% and 24% for predicting no change"}}, "atoms_in_the_cell": {"Ag": 18, "Se": 24, "Te": 62}, "density_g_per_cm3": 6.297, "youngs_modulus_gpa": 30.343, "mean_coordination": 3.404, "mean_bond_length_angstrom": 2.83, "formation_energy_ev_per_atom": 0.064, "bulk_modulus_gpa": 28.097, "shear_modulus_gpa": 11.493, "failures": [], "structure_from_the_learned_potential": {"cubic_cell_side_angstrom": 14.487, "positions_angstrom": {"Ag": [[3.282, 8.851, 11.498], [8.99, 5.813, 11.264], [11.822, 7.331, 9.299], [6.417, 5.044, 0.538], [3.991, 3.008, 11.757], [7.636, 12.29, 8.131], [12.759, 14.023, 12.333], [5.302, 12.454, 13.341], [0.582, 5.071, 10.986], [10.673, 2.994, 14.355], [12.89, 6.216, 4.506], [5.975, 1.234, 4.225], [8.679, 0.704, 3.13], [1.332, 5.81, 4.903], [13.862, 11.216, 6.241], [13.261, 12.704, 0.654], [3.456, 13.492, 2.375], [2.397, 7.555, 1.909]], "Se": [[10.026, 6.946, 13.859], [0.089, 0.723, 0.695], [4.782, 6.992, 10.223], [3.019, 3.791, 5.62], [8.005, 7.407, 0.499], [14.085, 4.976, 6.846], [7.438, 6.589, 7.606], [0.889, 10.991, 0.244], [4.499, 3.688, 9.273], [11.014, 5.312, 7.738], [1.777, 11.662, 7.41], [13.26, 11.495, 12.33], [8.617, 13.538, 5.308], [13.693, 5.528, 0.549], [6.541, 1.76, 7.894], [0.674, 8.494, 10.898], [6.125, 9.467, 2.367], [11.635, 10.379, 0.377], [9.281, 1.44, 10.522], [0.126, 0.079, 3.997], [7.924, 11.231, 14.222], [3.803, 8.094, 14.051], [10.175, 9.329, 11.867], [2.228, 4.111, 0.342]], "Te": [[3.644, 7.682, 7.857], [12.514, 1.875, 1.973], [8.085, 4.946, 3.048], [0.093, 8.371, 0.584], [11.685, 1.588, 6.382], [6.812, 0.424, 14.107], [3.981, 13.218, 9.716], [14.146, 4.309, 2.904], [10.972, 12.447, 5.075], [6.873, 1.991, 11.478], [4.058, 5.264, 2.043], [9.621, 11.024, 1.718], [13.28, 2.963, 9.936], [14.417, 8.563, 5.256], [6.188, 9.046, 10.851], [2.175, 4.569, 8.647], [8.104, 2.747, 1.179], [14.25, 13.59, 8.145], [1.213, 1.657, 8.626], [11.166, 4.043, 11.718], [10.372, 2.743, 4.254], [10.285, 0.357, 13.392], [9.447, 11.789, 12.121], [2.929, 8.04, 4.673], [10.325, 6.421, 5.455], [6.982, 11.457, 4.156], [2.876, 11.586, 11.745], [4.396, 2.054, 14.428], [5.304, 14.072, 6.73], [12.907, 8.901, 2.792], [8.78, 0.485, 7.982], [6.684, 4.674, 12.287], [5.105, 10.162, 8.058], [14.196, 2.674, 5.717], [7.514, 3.311, 5.339], [9.123, 8.329, 2.9], [13.921, 12.093, 3.583], [10.799, 14.003, 1.53], [2.751, 5.412, 12.688], [2.601, 0.059, 4.819], [2.057, 11.095, 2.549], [10.465, 9.498, 5.416], [8.954, 8.269, 9.875], [11.981, 0.154, 9.67], [2.977, 14.141, 14.148], [8.633, 4.663, 8.661], [5.54, 6.904, 4.274], [12.427, 10.063, 8.477], [4.389, 10.354, 0.688], [0.068, 7.806, 8.405], [11.17, 5.414, 1.166], [5.313, 5.051, 6.438], [3.544, 2.503, 3.423], [7.746, 9.881, 6.641], [14.165, 1.913, 12.771], [0.207, 11.094, 10.307], [10.515, 12.127, 9.135], [3.842, 11.542, 5.827], [6.242, 13.707, 2.309], [6.57, 12.732, 10.789], [2.017, 0.892, 11.299], [12.717, 6.359, 11.813]]}}, "structure_relaxed_by_dft": {"cubic_cell_side_angstrom": 14.578, "positions_angstrom": {"Ag": [[3.275, 8.988, 11.76], [9.092, 5.831, 11.461], [11.877, 7.597, 9.645], [6.405, 4.984, 0.487], [3.996, 3.03, 11.809], [7.792, 11.771, 8.492], [12.812, 14.23, 12.41], [5.226, 12.698, 13.297], [0.664, 4.91, 11.07], [10.826, 2.916, 14.394], [12.755, 6.042, 4.538], [6.071, 1.428, 4.192], [8.685, 0.662, 3.101], [1.322, 6.004, 5.317], [14.237, 11.168, 6.243], [13.402, 12.901, 0.538], [3.285, 13.818, 2.478], [2.389, 7.506, 1.836]], "Se": [[10.173, 7.071, 13.955], [0.139, 0.713, 0.712], [4.537, 7.091, 10.328], [2.898, 3.892, 5.568], [8.092, 7.47, 0.413], [14.067, 5.013, 6.838], [7.273, 6.452, 7.949], [0.917, 11.08, 0.268], [4.587, 3.621, 9.269], [11.023, 5.65, 7.871], [1.964, 11.521, 7.453], [13.377, 11.728, 12.287], [8.534, 13.644, 5.391], [13.714, 5.58, 0.594], [6.765, 1.747, 7.855], [0.666, 8.618, 11.334], [6.259, 9.552, 2.312], [11.728, 10.591, 0.408], [9.415, 1.495, 10.633], [0.116, 0.085, 4.036], [7.934, 11.382, 14.258], [3.894, 8.367, 14.29], [10.077, 9.322, 11.929], [2.262, 4.025, 0.317]], "Te": [[3.269, 7.726, 8.058], [12.657, 1.949, 1.963], [8.104, 5.008, 2.962], [0.107, 8.502, 0.603], [11.733, 1.685, 6.474], [6.798, 0.43, 14.214], [4.094, 13.344, 9.56], [14.183, 4.275, 2.989], [10.895, 12.649, 4.869], [7.015, 1.98, 11.535], [4.068, 5.246, 2.079], [9.668, 11.278, 1.667], [13.459, 2.868, 9.973], [14.46, 8.517, 5.147], [6.099, 9.075, 10.918], [2.241, 4.41, 8.746], [8.255, 2.762, 1.124], [14.328, 13.521, 8.231], [1.35, 1.667, 8.705], [11.22, 3.979, 11.768], [10.436, 2.685, 4.233], [10.353, 0.316, 13.448], [9.493, 11.808, 12.217], [2.883, 8.078, 4.585], [10.305, 6.591, 5.551], [6.999, 11.52, 4.07], [2.979, 11.706, 11.67], [4.471, 2.157, 14.563], [5.388, 14.331, 6.726], [12.937, 9.091, 2.754], [8.941, 0.354, 7.99], [6.735, 4.692, 12.325], [5.334, 10.255, 7.957], [14.265, 2.669, 5.765], [7.689, 3.41, 5.29], [9.106, 8.432, 2.808], [13.962, 12.144, 3.672], [10.78, 14.084, 1.538], [2.753, 5.426, 12.809], [2.543, 0.15, 5.076], [2.08, 11.296, 2.562], [10.597, 9.708, 5.233], [8.764, 8.226, 9.962], [12.166, 0.121, 9.616], [3.004, 14.342, 14.248], [8.762, 4.618, 8.724], [5.503, 6.812, 4.314], [12.511, 10.021, 8.427], [4.454, 10.608, 0.757], [0.416, 7.604, 9.025], [11.186, 5.363, 1.114], [5.219, 5.022, 6.518], [3.487, 2.428, 3.45], [7.875, 9.849, 6.517], [14.388, 1.906, 12.828], [0.237, 11.229, 10.305], [10.62, 12.014, 9.034], [3.952, 11.571, 5.806], [6.136, 13.857, 2.362], [6.636, 12.913, 10.767], [2.171, 0.842, 11.376], [12.888, 6.223, 11.856]]}}, "run_times": ["melt and quench on the learned potential PET-MAD-S 1.6 (with VASP's single points, to correct its pressure), 6 runs (96 to 104 atoms): 3,071 to 4,543 s each on 4 vCPUs (AMD EPYC).", "r²SCAN+rVV10 relaxation in VASP, 6 runs (96 to 104 atoms): 688 to 2,234 s each on 16 vCPUs (AMD EPYC, Intel Xeon).", "a step, with no result, 4 runs: 71 to 142 s each on 16 vCPUs (AMD EPYC, Intel Xeon).", "r²SCAN+rVV10 elastic constants in VASP, 6 runs (96 to 104 atoms): 1,048 to 1,919 s each on 16 vCPUs (AMD EPYC, Intel Xeon).", "HSE06 levels in VASP, 4 runs (96 to 104 atoms): 177 to 362 s each on 16 vCPUs (AMD EPYC, Intel Xeon).", "r²SCAN optical spectrum in VASP, 4 runs (96 to 104 atoms): 457 to 1,277 s each on 16 vCPUs (AMD EPYC, Intel Xeon)."]}